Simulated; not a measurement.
{"series": "Films of ScPd3 (space group Pm-3m) with diffuse faces", "what_changes": "the face and the current's direction", "about": "These values are gathered from the members' own records, and the series may have further members that aren't given here. A pair of members is compared in the methods that have both. The methods disagree on it if two put it in opposite orders, each by more than any stated margin, and it's otherwise too close to tell if one is within that margin. Signs are counted likewise. A percentage is null where the mean size is within the margin. Agreement between methods doesn't show that they're right.", "quantities": [{"quantity": "the resistivity at 10 nm and 295 K, in µΩ cm", "methods_and_checks": ["Plane-wave PAW DFT, on perfect crystals, each at its functional's own 0 K lattice. Each film or square line is a flawless single crystal at 295 K, with the bulk's bands, and with walls that are assumed to scatter every electron diffusely. Grain boundaries, liners, surface states and confinement are left out, so the narrowest widths only show that model's limit. It's solved in the relaxation-time approximation, in which each state takes the transport time of the nearest patch of the Fermi surface in the bulk's full Boltzmann solution for scattering by phonons. A mean is over 192 evenly spread orientations, as for long grains in series. This model passed its lab check on elemental metals' films. With diffuse faces the main method differed from 16 measured rises in resistivity of thin single-crystal films, of 6 elemental metals and nearly all from one laboratory, by 39% on average (12 too low), where our limit for passing is 50%, and gave about half of the one magnet's. It differed from 12 less certain values by a factor of 1.5 on average. An earlier study of this model missed a stricter limit on more films. Lines are unchecked. No compound has a firm check. The indices count a conventional cell whose a, b and c are 3.97, 3.97 and 3.97 Å."], "members": [{"member": "(001), with the current along [100]", "r²SCAN": 15.2, "PBEsol": 14.9, "RPBE": 16.7, "r²SCAN with spin–orbit coupling": 16.0}, {"member": "(001), with the current at right angles to [100]", "r²SCAN": 15.2, "PBEsol": 14.9, "RPBE": 16.7, "r²SCAN with spin–orbit coupling": 16.0}, {"member": "(110), with the current along [001]", "r²SCAN": 14.9, "PBEsol": 14.8, "RPBE": 16.4, "r²SCAN with spin–orbit coupling": 15.6}, {"member": "(110), with the current at right angles to [001]", "r²SCAN": 22.7, "PBEsol": 22.8, "RPBE": 24.4, "r²SCAN with spin–orbit coupling": 23.2}, {"member": "(111), with the current along [10-1]", "r²SCAN": 21.7, "PBEsol": 21.7, "RPBE": 23.4, "r²SCAN with spin–orbit coupling": 22.2}, {"member": "(111), with the current at right angles to [10-1]", "r²SCAN": 21.7, "PBEsol": 21.7, "RPBE": 23.4, "r²SCAN with spin–orbit coupling": 22.2}], "agreement": {"margin": 0.2, "all methods": {"on_each_member's_sign": {"agree": 6, "disagree": 0}, "on_each_pair's_order": {"agree": 11, "disagree": 0, "too_close_to_tell": 4}}, "PBEsol against r²SCAN": {"on_each_member's_sign": {"agree": 6, "disagree": 0}, "on_each_pair's_order": {"agree": 11, "disagree": 0, "too_close_to_tell": 4}, "mean_difference": -0.1, "mean_absolute_difference_as_percent_of_the_mean_size": 0.7, "mean_absolute_difference_in_changes_between_members_as_percent_of_their_mean_size": 4.6}, "RPBE against r²SCAN": {"on_each_member's_sign": {"agree": 6, "disagree": 0}, "on_each_pair's_order": {"agree": 13, "disagree": 0, "too_close_to_tell": 2}, "mean_difference": 1.6, "mean_absolute_difference_as_percent_of_the_mean_size": 8.6, "mean_absolute_difference_in_changes_between_members_as_percent_of_their_mean_size": 2.8}, "r²SCAN with spin–orbit coupling against r²SCAN": {"on_each_member's_sign": {"agree": 6, "disagree": 0}, "on_each_pair's_order": {"agree": 13, "disagree": 0, "too_close_to_tell": 2}, "mean_difference": 0.633, "mean_absolute_difference_as_percent_of_the_mean_size": 3.4, "mean_absolute_difference_in_changes_between_members_as_percent_of_their_mean_size": 4.0}}}]}